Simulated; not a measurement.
{"formula": "BaCu3Si2", "space_group": "C2/m", "property": "plasma frequency and Fermi velocity", "method": {"name": "r²SCAN", "program": "The DFT code and BoltzTraP2 26.3.1", "known_error": "In our tests on 28 metals, its plasma frequencies missed the measured ones by 13% in the median and were mostly too high, most of all in the magnets Fe and FeSn, at 1.7 and 2.6 times the measured."}, "notes": ["BoltzTraP2 interpolated the bands from 783 irreducible k-points. The sums over the Fermi surface are at 300 K, without spin–orbit coupling. The plasma frequency is Drude's, unscreened. All electrons are taken to have one mean free path λ, which isn't calculated. Correlations that make electrons heavier are left out."], "values": {"plasma_frequency_eV": 4.12, "rms_fermi_velocity_1e5_m_per_s": 5.27, "resistivity_times_mean_free_path_1e-16_ohm_m2": 16.4, "lowest_plasma_frequency_eV": 2.59, "highest_plasma_frequency_eV": 5.76, "resistivity_times_mean_free_path_along_best_axis_1e-16_ohm_m2": 8.9, "resistivity_times_mean_free_path_along_worst_axis_1e-16_ohm_m2": 36.1}, "structure": {"cell": {"a": 15.539, "b": 4.059, "c": 7.306, "beta": 111.98}, "sites": [["Ba", "4i", 0.1587, 0, 0.0729], ["Cu", "4i", 0.0235, 0, 0.3548], ["Cu", "4i", 0.3125, 0, 0.5519], ["Cu", "4i", 0.4162, 0, 0.3657], ["Si", "4i", 0.1723, 0, 0.6186], ["Si", "4i", 0.4773, 0, 0.8076]], "relaxed_in": "r²SCAN", "starting_structure": "a calculated one from the Alexandria database"}, "ground_state": {"method": "r²SCAN", "program": "dft", "energy_above_hull_meV_per_atom": 66, "magnetic_order": "none"}, "notes_on_the_results": {"notes": ["The plasma frequency is 5.76 eV along b, 3.32 at 3° from the normal to the bc plane and 2.59 at 3° from c, with a root mean square of 4.12. On their own k-mesh, these sums have 0.42 states per eV and atom at the Fermi level.", "The resistivity times λ is 8.90 × 10⁻¹⁶ Ω m² along b, 23.5 at 3° from the normal to the bc plane and 36.1 at 3° from c, with a harmonic mean of 16.4."]}, "run_times": {"this_property": ["r²SCAN single point with band energies, 5 runs (12 atoms, 225 k-points): from 14 s (bands at 112 k-points) to 41 s (bands at 320 k-points) on 16 vCPUs (AMD EPYC), summing to 2.2 min.", "BoltzTraP2, band interpolation and Boltzmann transport, 3 runs (12 atoms, 7 bands): from 8 s (112 irreducible k-points) to 10 s (783 irreducible k-points) on 4 vCPUs (AMD EPYC), summing to 27 s.", "Together these used 38 vCPU-minutes."]}}